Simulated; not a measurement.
{"formula": "K3SbS4", "space_group": "I-43m", "property": "lattice thermal conductivity", "of": {"temperature_K": 300}, "method": {"name": "harmonic phonons by finite displacements in r²SCAN+rVV10", "program": "Our DFT code for the forces and phonopy 4.13 for the interpolation, with our own scripts for the force constants and sums", "known_error": "In our tests of r²SCAN, 11 of 136 crystals with a measured structure had an imaginary mode, and in 7 crystals whose lowest mode was at 20i to 73i cm⁻¹, VASP's lay within 9 cm⁻¹ of it."}, "notes": ["The values leave out spin–orbit coupling.", "The remaining notes are on the crystal's structure and ground state.", "A real form can lie above another if it is made at high pressure or temperature. DFT can also misrank two forms, as r²SCAN puts rutile above anatase, and hcp Co above bcc.", "The gap in r²SCAN+rVV10 is typically 20 to 30% too narrow, by our tests."], "caution": "Some of these results are doubtful; see the notes after them.", "values": {"conductivity_W_per_m_K": null}, "structure": {"cell": {"a": 7.654}, "sites": [["K", "6b", 0, 0.5, 0.5], ["Sb", "2a", 0, 0, 0], ["S", "8c", 0.1779, 0.1779, 0.1779]], "relaxed_in": "r²SCAN+rVV10", "starting_structure": "a calculated one from the Materials Project"}, "ground_state": {"method": "r²SCAN+rVV10", "program": "our DFT code", "energy_above_hull_meV_per_atom": 6, "magnetic_order": "none"}, "notes_on_the_results": {"notes": ["No conductivity was calculated, since the Boltzmann equation needs every phonon to be real.", "There are imaginary modes at 3 of the 8 wavevectors that were calculated. The lowest calculated mode is 39i cm⁻¹ at H. It has 77% of its kinetic energy on K and 23% on S. K moves furthest. So the crystal would distort at 0 K, unless zero-point motion prevents it. Heat can make such a structure stable, which harmonic phonons can't show.", "The remaining notes are on the crystal's structure and ground state.", "The crystal lies 6 meV per atom above another structure of this formula, a measured one (COD 8103946) in space group Cmc2_1."]}, "run_times": {"this_property": ["Our DFT code, r²SCAN+rVV10 single point, 5 runs (8 atoms, 4×4×4 k-mesh): 6 to 9 s each on 4 vCPUs (AMD EPYC), summing to 40 s.", "Our DFT code, r²SCAN+rVV10 single point, 45 runs: from 4 s (16 atoms, 32 k-points) to 26 s (32 atoms, 16 k-points) on 16 vCPUs, summing to 10 min.", "Our DFT code, r²SCAN DFPT permittivity and Born charges with their ground state (8 atoms, 4×4×4 k-mesh, further k-points of its own for the field's response): 12 s on 4 vCPUs (Intel Xeon 6975P-C).", "phonopy, phonon spectrum and thermal properties from given force constants (8 atoms): 2 s on 4 vCPUs (Intel Xeon).", "phonopy, phonon density of states from given force constants (8 atoms): 3 s on 4 vCPUs (Intel Xeon).", "Together these used 2.8 vCPU-hours."]}}